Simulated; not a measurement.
{"film": "amorphous In–Ga–Zn oxide (In:Ga:Zn = 1:1:2)", "defect": "an added H₂ molecule", "series": "H₂ molecules in amorphous In–Ga–Zn oxide (In:Ga:Zn = 1:1:2), from site to site", "method": "Plane-wave PAW DFT in our DFT code, at the one k-point (¼, ¼, ¼) and at the film's own fixed lattice. r²SCAN found the structures, with the middle of a smooth cutoff at 330 eV in the searches and then at 540 eV. HSE06, DD-PBE0 and HISS are single points at those structures, at 510 eV. DD-PBE0 has 1/ε∞ = 0.28 of exact exchange, by the film's calculated ε∞, and HISS is a double range-separated hybrid. An even number of electrons was relaxed without spin, and then tested for a lower magnetic state in r²SCAN, but in the hybrids only at saddles with a narrow gap. \"HSE06, relaxed\" is no single point, but has each structure converged again in HSE06. At each charge DFT relaxed starting structures about the site, and for a full shell that stayed there a learned potential proposed more. The lowest form at the site was taken, which needn't be the lowest in the cell. Where hops were searched, it then settled, step by step, into any lower minimum that it reaches with its electrons kept, either over less than 0.2 eV or, if that minimum is no hop away, by a way no higher than its lowest hop. Values are for the settled form unless they say otherwise. Only intact H₂ was searched, and a split pair may lie lower. Its turning is treated as a harmonic vibration, which is crude in a wide void. A formation energy has the Fermi level at the conduction edge, counts O from ½O₂ and H from ½H₂ at rest, and has Kumagai and Oba's correction for a charge's images. A level (q/q′) is the Fermi level at which those charges tie. Levels are counted from the same method's conduction edge in the perfect cell, with its atoms at rest, so a negative one is in the gap and a positive one in the band. That edge is at Γ, from a 2×2×2 mesh. Electrons that spread over more than a quarter of the atoms are the band's, and give no value. Atoms' shares and charges, lengths and harmonic wavenumbers are r²SCAN's. A free energy adds the ideal gas and three modes for each atom that comes or goes, and no other change in the film's vibrations or edges. To see whether the glass itself had relaxed, each full shell's form was undone, with any missing O put back in the best of up to 25 holes. A form one hop away wasn't, and may include such a gain. It's the end of one of the lowest few hops, and others may end lower. In, Ga and Zn count as bonded to O within 2.65, 2.35 and 2.5 Å, and to H within 2.45, 2.2 and 2.25. A bond to O is broken or made if it passes that by 0.15 Å on both sides. Coordinates are in Å from the O, the vacant site, the H or the middle of two H.", "film's_making": "The film is modelled by 8 cubic, periodic and stoichiometric cells of 162 atoms, with no surface and no hydrogen of their own. A learned potential cooled each from a melt, at 30 K/ps from 1,900 to 700 K, at no pressure. Most compositions were cooled more slowly, but those like this one then tend to crystallise. r²SCAN relaxed the cells to zero pressure, though a cube keeps a shear stress of about 1 GPa, and aged them: it put a vacancy (neutral, and +2) or a proton at each O, or a hydride beside each metal atom, relaxed, undid that and relaxed again, and kept any form that was over 0.04 eV lower with no O–O or metal–metal bond. A wider search can still find lower ones. A sputtered or ALD film isn't made so, and its structure may differ.", "known_errors": "At 34 sites r²SCAN's search was repeated with twice the effort and another seed. Of their 60 forms, 49 kept their energy within 0.05 eV. Seven came out lower, by up to 0.4 eV (about 30% of r²SCAN's gap), and four higher, by up to 0.75. Forms in five compositions were relaxed again in cells eight times as large, in r²SCAN at the lower cutoff and with no new search. Some bare vacancies then gave their electrons to the band, and fell by 0.4 to 1.5 eV (30% of r²SCAN's gap or more), so the small cell can hold forms that a film wouldn't. They were all three neutral ones whose filled level lay within 0.3 eV of the conduction edge, three of 13 from there to 0.7, and seven of nine at +1 within 0.6, but none of 13 deeper forms. With electrons kept at the defect, 39 levels moved by 0.05 eV (root mean square; 4% of that gap), and 81 formation energies by 0.06, but 20 others, in which more than five atoms move over 0.5 Å, by 0.18 (15%). At the same structures, 16 r²SCAN levels differed in VASP by 0.04 eV, and 40 formation energies by 0.07 (root mean squares; 3 and 5% of the gap). From each method's conduction edge, 29 levels lay on average 0.57 eV higher in r²SCAN than in the RPA with G₀W₀'s edge, and 0.40 higher in HSE06 (19 and 14% of G₀W₀'s gap). DD-PBE0's and HISS's differed from the RPA's by 2 and 5% of it (root mean squares), though their gaps are 17% wider.", "lab_check": "We found no measured energy of H₂ in such a film, so that is unchecked. In crystalline ZnO, r²SCAN's harmonic H–H stretch was 1.4% under the one that measured lines imply.", "cell": {"atoms": "In18 Ga18 Zn36 O90", "side_Å": 12.8, "film's_density_g/cm³": 5.67}, "site": "cell 6, site 84, an O that was chosen beside its cell's widest void", "cell's_gap_eV": {"r²SCAN": 1.37, "HSE06": 2.51, "DD-PBE0": 3.5, "HISS": 3.43, "HSE06, relaxed": 2.55}, "charges": [{"charge": "0", "starting_structures": "33, of which 4 went to another place or bonding", "hydrogen_is": "H₂", "hydrogen": [{"nearest_O_Å": 2.527, "other_H_Å": 0.75, "Bader_charge_e": 0.0}, {"nearest_O_Å": 2.6, "other_H_Å": 0.75, "Bader_charge_e": -0.02}], "from_the_chosen_site_Å": 2.83, "film's_change": {"furthest_move": "Zn by 0.50 Å", "bonds_broken": "1 Zn–O", "bonds_made": "1 Zn–O"}, "atoms_within_3.5_Å_xyz": "H -0.13 0.25 -0.25; H 0.13 -0.25 0.25; O -1.12 -0.75 2.48; Zn 2.01 0.92 1.80; O -0.42 2.51 -1.35; Zn 0.50 1.19 -2.68; In -2.71 -0.55 1.19; O -2.90 -0.60 -0.83; O 2.29 0.93 -2.00; O 2.92 -0.61 1.09; O -0.34 -2.44 -2.05; Zn 0.04 3.22 0.41; Ga 0.94 -3.03 -0.90; Zn 3.19 -0.40 -0.85; Zn -0.54 -2.57 2.07; O 0.90 -3.10 0.90; O 1.87 2.68 0.88; Zn -2.17 -2.42 -1.22; O 2.42 -2.12 -1.38", "H's_wavenumbers_cm⁻¹": [4274, 434, 414, 219, 211, 177], "formation_energy_eV": {"r²SCAN": -0.05, "HSE06": 0.03, "DD-PBE0": 0.02, "HISS": -0.03, "HSE06, relaxed": 0.03}, "to_add_for_a_free_energy_eV": {"for its H, against 0.05 bar of H₂": {"100 °C": 0.52, "250 °C": 0.7, "400 °C": 0.88}}}], "note_on_the_runs": "A run of rough relaxations has up to four, with the time of all and the steps of the longest.", "run_times": ["rough r²SCAN relaxations of a search, in our DFT code, 12 runs (162 to 164 atoms): 42 to 442 s each on 8 vCPUs (AMD EPYC, Intel Xeon).", "relaxations with a learned potential, and not DFT (164 atoms): 4 s on one shared H100.", "r²SCAN relaxation and single point, in our DFT code, 2 runs (162 to 164 atoms): 252 to 308 s each on 8 vCPUs (AMD EPYC).", "single points in HSE06, DD-PBE0, HISS, with the search for lower states, in our DFT code, 2 runs (162 to 164 atoms): 47 to 49 s each on one H200.", "HSE06 relaxation and single point, in our DFT code, 2 runs (162 to 164 atoms): 20 to 35 s each on one H200.", "r²SCAN force constants by finite differences, in our DFT code (164 atoms): 356 s on 8 vCPUs (AMD EPYC).", "the molecule H₂ in each method, in our DFT code (2 atoms): 43 s on one H200.", "r²SCAN relaxation and single point, in our DFT code (162 atoms): 12 s on one H200.", "single points in r²SCAN, HSE06, DD-PBE0, HISS, with the search for lower states, in our DFT code (162 atoms): 113 s on one H200.", "single points in HSE06, with the search for lower states, in our DFT code (162 atoms): 34 s on one H200."]}